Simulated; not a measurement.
{"formula": "Mg8InAl2", "space_group": "Imm2", "property": "electric field gradients and quadrupole couplings", "method": {"name": "r²SCAN", "program": "dft", "known_error": "In our tests on 74 crystals, 83 quadrupole couplings of various elements lay typically 10% from the measured ones, and within 25% four times in five, though small ones can be far off."}, "notes": ["The gradients are for atoms at rest. Vzz is the tensor's principal value of largest size. A coupling is the size of eQVzz/h, for the isotope's tabulated quadrupole moment Q (Stone, IAEA, INDC(NDS)-0833, 2021). A site's number counts its element's sites in the structure's order.", "Spin–orbit coupling is left out, which can move the gradients at and beside In. In our tests it moved some heavy elements' by next to nothing, and Bi's in Bi₂Se₃ by over half."], "caution": "Some of these results are doubtful; see the notes after them.", "structure": {"cell": {"a": 4.764, "b": 14.191, "c": 7.07}, "sites": [["Mg", "2a", 0, 0, 0], ["Mg", "2b", 0, 0.5, 0.2003], ["Mg", "4d", 0, 0.1628, 0.6854], ["Mg", "4d", 0, 0.2022, 0.1457], ["Mg", "4d", 0, 0.3749, 0.8527], ["In", "2a", 0, 0, 0.4194], ["Al", "4d", 0, 0.3406, 0.4424]], "relaxed_in": "r²SCAN", "starting_structure": "a calculated one from the Alexandria database"}, "values": {"sites": {"Mg1": {"Vzz_1e21_V_per_m2": 0.56, "asymmetry": 0.34, "isotope": "25Mg", "quadrupole_coupling_size_MHz": 2.68, "highest_NQR_line_MHz": 0.785}, "Mg2": {"Vzz_1e21_V_per_m2": 0.4, "asymmetry": 0.64, "isotope": "25Mg", "quadrupole_coupling_size_MHz": 1.94, "highest_NQR_line_MHz": 0.544}, "Mg3": {"Vzz_1e21_V_per_m2": 0.21, "asymmetry": 0.23, "isotope": "25Mg", "quadrupole_coupling_size_MHz": 1.02, "highest_NQR_line_MHz": 0.303}, "Mg4": {"Vzz_1e21_V_per_m2": 1.07, "asymmetry": 0.24, "isotope": "25Mg", "quadrupole_coupling_size_MHz": 5.16, "highest_NQR_line_MHz": 1.53}, "Mg5": {"Vzz_1e21_V_per_m2": 0.9, "asymmetry": 0.58, "isotope": "25Mg", "quadrupole_coupling_size_MHz": 4.32, "highest_NQR_line_MHz": 1.23}, "In": {"Vzz_1e21_V_per_m2": -3.6, "asymmetry": 0.06, "isotope": "115In", "quadrupole_coupling_size_MHz": 67.3, "highest_NQR_line_MHz": 11.2}, "Al": {"Vzz_1e21_V_per_m2": 0.8, "asymmetry": 0.45, "Vzz_axis": "at 51° to its shortest bond (to Mg)", "isotope": "27Al", "quadrupole_coupling_size_MHz": 2.83, "highest_NQR_line_MHz": 0.819}}}, "ground_state": {"method": "r²SCAN", "program": "dft", "energy_above_hull_meV_per_atom": 52, "magnetic_order": "none"}, "notes_on_the_results": {"notes": ["By Löwdin's projections, Al's p orbital along the axis of Vzz holds 1.21 electrons, and the two across it 1.27 each on average. These counts move charge from anions to cations, so they compare only between sites with like neighbours, and to about 0.03 electron. In our tests an imbalance of under 0.2 electron followed the gradient poorly.", "At Mg1, Mg2, Mg3, Mg4, Mg5 and In, a coarser mesh of k-points may change the gradient by up to a quarter, or by 0.04 × 10²¹ V/m² where it is small."]}, "run_times": {"this_property": ["r²SCAN single point with electric field gradients, 2 runs (11 atoms): 11 s (432 k-points) and 17 s (960 k-points) on 16 vCPUs (Intel Xeon).", "r²SCAN single point (11 atoms, 432 k-points): 20 s on 16 vCPUs (Intel Xeon).", "Together these used 13 vCPU-minutes."]}}